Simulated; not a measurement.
{"formula": "LaNiAl11", "space_group": "C2/m", "property": "relaxed structure and formation energy", "method": {"name": "r²SCAN", "program": "dft", "known_error": "On alloys and other crystals with few anions or none in our tests, it missed measured formation enthalpies by 0.05 eV per atom and volumes by 1.5% on average. Its competing phases and elements may have used any of our builds. Put on one zero, their energies agreed within 0.13 meV per atom in nine of ten, but about one magnetic run in fifty ended in another state."}, "notes": ["A learned potential took the relaxation's first steps, and DFT finished it. No distortion of lower symmetry was looked for, except any that an order of spins or orbitals brings, so the crystal may be unstable against one.", "The hull is built from a list of measured and predicted phases of these elements, in the same method. Most of those were relaxed by a learned potential and then loosely by DFT, which in a few left the potential's cell as it was.", "In our tests the cohesive energies of 22 transition metals missed by 0.4 eV per atom on average, and a compound carries its elements' errors in proportion.", "The states at the Fermi level are averaged over about 0.1 eV.", "A label such as Al1 counts that element's sites, in the structure's order.", "The formation energy is relative to double hcp La, ferromagnetic fcc Ni and fcc Al.", "Our list of phases has no other structure of this formula, so none was compared."], "values": {"formation_energy_eV_per_atom": -0.234, "energy_above_hull_meV_per_atom": 48, "cohesive_energy_eV_per_atom": 3.93, "band_gap_eV": 0.0, "states_at_fermi_level_per_eV_per_atom": 0.43, "unenhanced_sommerfeld_coefficient_mJ_per_K2_per_mol_of_atoms": 1.02, "density_g_per_cm3": 3.73, "volume_Å3_per_atom": 16.95, "magnetic_order": "none", "dimensions_of_bonding": 3, "is_polar": false, "nearest_neighbours_Å": {"Ni–Al": 2.55, "Al–Al": 2.57, "La–Al": 3.3}, "neighbours": {"La": "18 Al at 3.30 to 3.60 Å and 2 Ni at 3.66 Å", "Ni": "10 Al (4 at 2.55, 2 at 2.57 and 4 at 2.73 Å) and 2 La at 3.66 Å [icosahedron]", "Al1": "2 Ni at 2.57 Å, 8 Al (4 at 2.64 and 4 at 2.72 Å) and 2 La at 3.60 Å [icosahedron]", "Al2": "10 Al at 2.57 to 2.96 Å and 2 La at 3.41 Å [icosahedron]", "Al3": "1 Ni at 2.55 Å, 9 Al at 2.64 to 3.21 Å and 2 La at 3.33 Å [distorted icosahedron]", "Al4": "12 Al at 2.68 to 3.21 Å, 1 Ni at 2.73 Å and 1 La at 3.30 Å"}, "lowest_mixture_of_other_formulas": [{"formula": "LaNiAl6", "space_group": "P4/mmm", "share_of_atoms": 0.615, "formation_energy_eV_per_atom": -0.458, "structure_is_from": "Alexandria"}, {"formula": "Al", "share_of_atoms": 0.385}], "energy_above_that_mixture_meV_per_atom": 48}, "structure": {"cell": {"a": 5.138, "b": 12.629, "c": 7.2, "beta": 109.41}, "sites": [["La", "2a", 0, 0, 0], ["Ni", "2d", 0, 0.5, 0.5], ["Al", "2c", 0, 0, 0.5], ["Al", "4e", 0.25, 0.25, 0], ["Al", "8j", 0.1093, 0.3908, 0.2367], ["Al", "8j", 0.1834, 0.1749, 0.3601]], "relaxed_in": "r²SCAN", "before_relaxation": {"source": "a calculated one from the Alexandria database", "space_group": "C2/m", "cell": {"a": 5.185, "b": 12.629, "c": 7.287, "beta": 108.82}, "sites": [["La", "2a", 0, 0, 0], ["Ni", "2d", 0, 0.5, 0.5], ["Al", "2c", 0, 0, 0.5], ["Al", "4e", 0.25, 0.25, 0], ["Al", "8j", 0.1086, 0.3913, 0.2357], ["Al", "8j", 0.1837, 0.1743, 0.3606]]}}, "notes_on_the_results": {"notes": ["The relaxed crystal is itself among the listed phases, one from Alexandria.", "No moments survive from a start with parallel spins."]}, "run_times": {"relaxation_and_ground_state": ["The learned potential PET-OMat, first guess at the structure, which DFT may not use (13 atoms): 11 s on 4 vCPUs (AMD EPYC).", "r²SCAN single point, 2 runs (13 atoms): 10 s (160 k-points, light settings) and 13 s (45 k-points, spin-polarised) on 4 vCPUs (AMD EPYC).", "r²SCAN single point, 2 runs (13 atoms): 9 s (160 k-points, spin-polarised, light settings) and 12 s (450 k-points) on 16 vCPUs (AMD EPYC).", "r²SCAN relaxation, 2 runs (13 atoms): 12 s (192 k-points, 5 steps) and 19 s (450 k-points, 6 steps) on 16 vCPUs (AMD EPYC).", "r²SCAN single point with band energies (13 atoms, 240 k-points, bands at 330 k-points): 12 s on 16 vCPUs (AMD EPYC).", "Together these used 19 vCPU-minutes."]}}